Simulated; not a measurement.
{"formula": "Y3Zn11", "space_group": "Immm", "property": "Raman spectrum", "method": {"name": "harmonic modes at Γ, from force constants by perturbation theory in r²SCAN", "program": "The DFT code, with our own scripts for the modes and their symmetries", "known_error": "In our tests on 8 metals, half of 23 measured Raman lines were met within 2.1%, but three were 13 to 15% off."}, "notes": ["The lines' areas aren't calculated.", "The k-points can move a metal's low modes far: in our tests a denser mesh raised one by half in one metal, and made a large imaginary one real in another."], "caution": "Some of these results are doubtful; see the notes after them.", "structure": {"cell": {"a": 4.33, "b": 8.804, "c": 12.794}, "sites": [["Y", "2a", 0, 0, 0], ["Y", "4i", 0, 0, 0.2936], ["Zn", "2d", 0.5, 0, 0.5], ["Zn", "4h", 0, 0.1829, 0.5], ["Zn", "8l", 0, 0.2815, 0.139], ["Zn", "8l", 0, 0.3598, 0.3428]], "relaxed_in": "r²SCAN", "starting_structure": "a calculated one from the Materials Project"}, "values": {"lines_allowed_by_symmetry": 18, "strongest_line_cm-1": null, "strongest_line_percent_of_area": null, "strongest_line_efficiency_1e-9_per_cm_per_sr": null, "total_efficiency_1e-9_per_cm_per_sr": null, "lines": [{"frequency_cm-1": 66, "symmetry": "Ag", "kinetic_energy_and_motion": "Zn 80%, Y 20%"}, {"frequency_cm-1": 83, "symmetry": "B3g", "kinetic_energy_and_motion": "Zn 67%, Y 33%"}, {"frequency_cm-1": 90, "symmetry": "B3g", "kinetic_energy_and_motion": "Zn 90%"}, {"frequency_cm-1": 93, "symmetry": "B2g", "kinetic_energy_and_motion": "Zn 99%"}, {"frequency_cm-1": 96, "symmetry": "B1g", "kinetic_energy_and_motion": "Zn 100%"}, {"frequency_cm-1": 102, "symmetry": "Ag", "kinetic_energy_and_motion": "Zn 83%, Y 17%"}, {"frequency_cm-1": 106, "symmetry": "B1g", "kinetic_energy_and_motion": "Zn 100%"}, {"frequency_cm-1": 117, "symmetry": "B3g", "kinetic_energy_and_motion": "Zn 97%"}, {"frequency_cm-1": 135, "symmetry": "Ag", "kinetic_energy_and_motion": "Zn 86%"}, {"frequency_cm-1": 135, "symmetry": "B2g", "kinetic_energy_and_motion": "Y 81%, Zn 19%"}, {"frequency_cm-1": 145, "symmetry": "B3g", "kinetic_energy_and_motion": "Zn 100%"}, {"frequency_cm-1": 158, "symmetry": "Ag", "kinetic_energy_and_motion": "Zn 83%, Y 17%"}, {"frequency_cm-1": 161, "symmetry": "Ag", "kinetic_energy_and_motion": "Zn 69%, Y 31%"}, {"frequency_cm-1": 166, "symmetry": "B3g", "kinetic_energy_and_motion": "Y 52%, Zn 48%"}, {"frequency_cm-1": 192, "symmetry": "B3g", "kinetic_energy_and_motion": "Zn 98%"}, {"frequency_cm-1": 212, "symmetry": "B1g", "kinetic_energy_and_motion": "Zn 100%"}, {"frequency_cm-1": 220, "symmetry": "Ag", "kinetic_energy_and_motion": "Zn 99%"}, {"frequency_cm-1": 225, "symmetry": "B2g", "kinetic_energy_and_motion": "Zn 82%, Y 18%"}], "optical_modes_by_where_symmetry_allows_them": {"Raman": "6Ag + 3B1g + 3B2g + 6B3g", "infrared": "7B1u + 7B2u + 5B3u", "neither Raman nor infrared": "2Au"}}, "ground_state": {"method": "r²SCAN", "program": "dft", "energy_above_hull_meV_per_atom": 0, "magnetic_order": "none"}, "notes_on_the_results": {"notes": ["In r²SCAN the crystal has no gap, so any laser would be in resonance.", "A separate calculation of its harmonic spectrum, by frozen waves, found no imaginary mode at its own wavevectors."]}, "run_times": {"this_property": ["r²SCAN DFPT Γ-point phonons with their ground state (14 atoms, 400 k-points): 49 min on 16 vCPUs (Intel Xeon)."]}}